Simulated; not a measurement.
{"formula": "C16H11CdIN2O", "space_group": "P-1", "property": "band gap under pressure", "method": {"name": "r²SCAN+rVV10, from cells of slightly less and more volume with the shape and atoms relaxed, at 0 K", "program": "dft", "known_error": "In our tests of r²SCAN on nine mostly stiff crystals without moments, the gap's dE/d ln V was on average 1.0 eV from the measured one and its dE/dP 7 meV per GPa, though a soft crystal's error per GPa can be many times that."}, "notes": ["The slopes leave out spin–orbit coupling, which can change them.", "The remaining notes are on the crystal's structure and ground state.", "The gap in r²SCAN+rVV10 is typically 20 to 30% too narrow, by our tests."], "caution": "Some of these results are doubtful; see the notes after them.", "values": {"gap_slope_with_pressure_meV_per_GPa": null, "gap_slope_with_log_volume_eV": null, "least_direct_gap_slope_with_log_volume_eV": null, "hydrostatic_bulk_modulus_GPa": null}, "structure": {"cell": {"a": 8.531, "b": 9.004, "c": 10.183, "alpha": 78.18, "beta": 77.79, "gamma": 76.69}, "sites": [["N", "2i", 0.0698, 0.1855, 0.231], ["N", "2i", 0.2849, 0.7044, 0.8392], ["H", "2i", 0.0077, 0.1056, 0.0765], ["H", "2i", 0.092, 0.826, 0.1739], ["H", "2i", 0.1401, 0.2451, 0.3919], ["H", "2i", 0.2035, 0.7583, 0.387], ["H", "2i", 0.2563, 0.4483, 0.2716], ["H", "2i", 0.2504, 0.7341, 0.5907], ["H", "2i", 0.2817, 0.0737, 0.5559], ["H", "2i", 0.4122, 0.0706, 0.096], ["H", "2i", 0.4103, 0.237, 0.8611], ["H", "2i", 0.4708, 0.5665, 0.3132], ["H", "2i", 0.4864, 0.9898, 0.6848], ["Cd", "2i", 0.0852, 0.5688, 0.8281], ["C", "2i", 0.0591, 0.0709, 0.1695], ["C", "2i", 0.1057, 0.9165, 0.2235], ["C", "2i", 0.1345, 0.1492, 0.3443], ["C", "2i", 0.1691, 0.8789, 0.3433], ["C", "2i", 0.189, -0.0031, 0.4051], ["C", "2i", 0.2563, 0.5658, 0.0667], ["C", "2i", 0.2581, 0.9713, 0.5285], ["C", "2i", 0.2831, 0.8352, 0.6126], ["C", "2i", 0.3101, 0.5305, 0.1914], ["C", "2i", 0.3303, 0.6757, 0.9627], ["C", "2i", 0.34, 0.8126, 0.7415], ["C", "2i", 0.4309, 0.5994, 0.215], ["C", "2i", 0.4465, 0.7509, 0.9908], ["C", "2i", 0.4463, 0.9003, 0.7648], ["C", "2i", 0.4982, 0.7091, 0.1181], ["C", "2i", 0.4987, 0.133, 0.1134], ["O", "2i", 0.1425, 0.5054, 0.0405], ["I", "2i", 0.1874, 0.398, 0.6221]], "relaxed_in": "r²SCAN+rVV10", "starting_structure": "a measured one from the Crystallography Open Database"}, "ground_state": {"method": "r²SCAN+rVV10", "program": "dft", "energy_above_hull_meV_per_atom": 195, "band_gap_eV": 1.76, "band_gap_with_spin_orbit_eV": 1.76, "magnetic_order": "none"}, "notes_on_the_results": {"notes": ["Under pressure the structure rearranges, with atoms moving by up to 0.13 Å, so the numbers that follow may be far off, and don't count as results. With 2% less and more volume (steps of 0.02 in ln V), and the shape and atoms relaxed, the pressure changes by +0.19 and −0.17 GPa, which is a bulk modulus of 9.0 GPa. Each 1% of volume changes a by 0.24%, b by 0.13% and c by 0.64%, and the angles too. The r²SCAN+rVV10 gap changes by −36 meV when squeezed and by +35 meV when stretched, so dE/d ln V is 1.79 eV and dE/dP is −199.3 meV per GPa. The least direct gap changes by −34 meV when squeezed and by +32 meV when stretched, so its dE/d ln V is 1.66 eV and its dE/dP is −184.3 meV per GPa.", "The remaining notes are on the crystal's structure and ground state.", "Its volume ends 5% smaller than in the measured structure from which it began. The calculation leaves out thermal and zero-point expansion."]}, "run_times": {"this_property": ["r²SCAN+rVV10 relaxation in a fixed cell, 11 runs (64 atoms, 60 k-points): from 26 s (1 step) to 2.5 min (9 steps) on 16 vCPUs (AMD EPYC), summing to 18 min.", "r²SCAN+rVV10 single point with band energies, 3 runs (64 atoms, 18 k-points, bands at 67 k-points): 23 to 78 s each on 16 vCPUs, summing to 2.1 min.", "Together these used 5.5 vCPU-hours."]}}